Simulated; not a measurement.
{"formula": "CoSi", "space_group": "P2_13", "property": "orbital make-up of the electronic states", "method": {"name": "r²SCAN, with Löwdin's projections of the states", "program": "our DFT code", "known_error": "In our tests on 61 crystals, our DFT code and VASP agreed within 0.05 eV on a centre and 1 point on a share nine times in ten, but another choice of orbitals often changes a share by 10 to 60% of itself, and typically moves a centre by 0.1 eV, or by 0.3 for an early metal's d and 0.7 for a metal's p."}, "notes": ["Our DFT code projects the states on free atoms' orbitals, made orthogonal by Löwdin's method, and our own script averages over energy, so counts and shares are approximate.", "A shell's centre is the mean energy of the middle 80% of its filled states, over all its element's atoms, and its marks are the means around their 10% and 90% points. Its count includes its share of the bonds, so a formally empty shell has one too.", "Energies are from the Fermi level, and states are counted down to −12 eV, or −17 for Si 3p. A shell may have gaps between its marks, so its centre is a mean and needn't be a level. Weight in a distant band can pull a mark far out, and the centre too.", "Densities of states are of both spins, and are converged to about 5%, except beside narrow peaks and in dips. Those at the Fermi level are averaged over about 0.1 eV, so beside a steep edge they take in its tail.", "The rest of the states lies in shells that aren't named, such as most elements' outer s, or in no orbital, as between the atoms. Most metals' empty p shells aren't projected on, so their neighbours' counts and shares take in part of that weight."], "caution": "The crystal's structure or ground state is in some doubt; see the notes after the results.", "structure": {"cell": {"a": 4.383}, "sites": [["Co", "4a", 0.1043, 0.1043, 0.1043], ["Si", "4a", 0.4065, 0.4065, 0.4065]], "relaxed_in": "r²SCAN", "starting_structure": "a measured one from the Crystallography Open Database"}, "values": {"filled_shells": {"Co 3d": {"electrons_per_atom": 8.1, "centre_eV": -2.24, "lower_mark_eV": -4.7, "upper_mark_eV": -0.6}, "Si 3p": {"electrons_per_atom": 2.8, "centre_eV": -5.44, "lower_mark_eV": -10.3, "upper_mark_eV": -2.1}}, "states_at_the_fermi_level_per_eV_per_atom": 0.14, "mean_states_per_eV_per_atom_in_ranges_from_the_fermi_level": {"−1.5 to 0 eV": 0.99, "−0.3 to 0 eV": 0.78, "0 to 0.3 eV": 0.084, "0 to 1.5 eV": 0.27}, "shares_at_the_fermi_level_percent": {"Co 3d": 84, "Si 3p": 12, "the rest": 5}, "states_at_the_fermi_level_per_eV_per_atom_of_its_element": {"Co 3d": 0.24, "Si 3p": 0.034}}, "ground_state": {"method": "r²SCAN", "program": "our DFT code", "energy_above_hull_meV_per_atom": 0, "magnetic_order": "none"}, "notes_on_the_results": {"notes": ["Within 1.5 eV of the Fermi level the density of states, per eV and atom and averaged over about 0.1 eV, is highest (1.42) at −1.40 eV. Within 1.5 eV of the Fermi level it is lowest (0.080) at +0.15 eV.", "The remaining notes are on the crystal's structure and ground state.", "Learned potentials relaxed some other structures of this formula and put them higher, and DFT didn't calculate them, so one may still be lower."]}, "run_times": {"this_property": ["Our DFT code, r²SCAN single point with density of states (8 atoms, 8×8×8 k-mesh, 15×15×15 k-mesh for the density of states): 16 s on 4 vCPUs (AMD EPYC)."]}}